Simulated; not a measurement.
{"formula": "CaLa2NbO6", "space_group": "R-3", "property": "band gap and magnetic moments under pressure", "method": {"name": "r²SCAN, from cells of slightly less and more volume with the shape and atoms relaxed, at 0 K", "program": "dft", "known_error": "In our tests of r²SCAN on nine mostly stiff crystals without moments, the gap's dE/d ln V was on average 1.0 eV from the measured one and its dE/dP 7 meV per GPa, though a soft crystal's error per GPa can be many times that, and those tests say nothing of a magnet's slopes."}, "notes": ["The remaining notes are on the crystal's structure and ground state.", "r²SCAN can choose the wrong magnetic order, or give one to a crystal that really has none."], "caution": "Some of these results are doubtful; see the notes after them.", "values": {"gap_slope_with_pressure_meV_per_GPa": null, "gap_slope_with_log_volume_eV": null, "least_direct_gap_slope_with_log_volume_eV": -0.92, "log_moment_slope_with_log_volume": 0.08, "hydrostatic_bulk_modulus_GPa": 114}, "structure": {"cell": {"a": 6, "c": 13.705}, "sites": [["Ca", "3a", 0, 0, 0], ["La", "6c", 0, 0, 0.2645], ["Nb", "3b", 0, 0, 0.5], ["O", "18f", 0.0294, 0.408, 0.2497]], "relaxed_in": "r²SCAN", "starting_structure": "a calculated one from the Alexandria database"}, "ground_state": {"method": "r²SCAN", "program": "dft", "energy_above_hull_meV_per_atom": 74, "band_gap_eV": 0.81, "magnetic_order": "ferromagnetic", "kind_of_order_is_decided_in_this_method": false}, "notes_on_the_results": {"notes": ["With 2% less and more volume (steps of 0.02 in ln V), and the shape and atoms relaxed, in the same magnetic order, the pressure changes by +2.43 and −2.14 GPa, which is a bulk modulus of 114 GPa. Each 1% of volume changes a by 0.24% and c by 0.51%.", "The r²SCAN gap changes by −18 meV when squeezed and by −17 meV when stretched. Those make no single slope. The squeezed side alone gives a dE/d ln V of 0.88 eV and the stretched side −0.86, and neither counts as a result.", "The least direct gap changes by +19 meV when squeezed and by −18 meV when stretched, so its dE/d ln V is −0.92 eV and its dE/dP is 8.0 meV per GPa.", "The integral of the spin density's size, which is 0.11 μB per atom, changes by −0.16% when squeezed and by +0.17% when stretched, so d ln m/d ln V is 0.08. The net moment doesn't change.", "A slope of under 1 eV in the volume is within the method's error, so even its sign is unsure.", "The remaining notes are on the crystal's structure and ground state.", "The magnetic order is undecided, since the lowest states are too close to rank with confidence.", "The gap depends on the order: in r²SCAN and on the same k-points, another state, with opposed spins and no net moment, has a gap that is 0.14 eV wider.", "Without a U, the gap in r²SCAN of a compound with moments on an open d shell can be several times too narrow."]}, "run_times": {"this_property": ["r²SCAN relaxation in a fixed cell, 5 runs (10 atoms, 7×7×7 k-mesh, spin-polarised): from 7 s (2 steps) to 21 s (5 steps) on 16 vCPUs, summing to 66 s.", "r²SCAN single point with band energies, 3 runs (10 atoms, 7×7×7 k-mesh, spin-polarised): from 5 s to 9 s (both of those: bands at 46 k-points) on 16 vCPUs (AMD EPYC), summing to 21 s.", "Together these used 23 vCPU-minutes."]}}